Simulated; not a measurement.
{"formula": "TaV3Mo8", "space_group": "Cmmm", "property": "relaxed structure and formation energy", "method": {"name": "r²SCAN", "program": "dft", "known_error": "On alloys and other crystals with few anions or none in our tests, it missed measured formation enthalpies by 0.05 eV per atom and volumes by 1.5% on average. Its competing phases and elements may have used any of our builds. Put on one zero, their energies agreed within 0.13 meV per atom in nine of ten, but about one magnetic run in fifty ended in another state."}, "notes": ["A learned potential took the relaxation's first steps, and DFT finished it. No distortion of lower symmetry was looked for, except any that an order of spins or orbitals brings, so the crystal may be unstable against one.", "The values with spin–orbit coupling rest on a further run, with no atom moved. All the others leave it out.", "The hull is built from a list of measured and predicted phases of these elements, in the same method. Most of those were relaxed by a learned potential and then loosely by DFT, which in a few left the potential's cell as it was.", "In our tests the cohesive energies of 22 transition metals missed by 0.4 eV per atom on average, and a compound carries its elements' errors in proportion.", "The states at the Fermi level are averaged over about 0.1 eV.", "A label such as V1 counts that element's sites, in the structure's order.", "The formation energy is relative to bcc Ta, bcc V and bcc Mo.", "Our list of phases has no other structure of this formula, so none was compared."], "structure": {"cell": {"a": 4.469, "b": 9.378, "c": 8.7}, "sites": [["Ta", "2a", 0, 0, 0], ["V", "2d", 0, 0, 0.5], ["V", "4j", 0, 0.3335, 0.5], ["Mo", "4i", 0, 0.3309, 0], ["Mo", "4l", 0, 0.5, 0.2571], ["Mo", "8n", 0, 0.1676, 0.2604]], "relaxed_in": "r²SCAN", "before_relaxation": {"source": "a calculated one from the Alexandria database", "space_group": "Cmmm", "cell": {"a": 4.478, "b": 9.423, "c": 8.77}, "sites": [["Ta", "2a", 0, 0, 0], ["V", "2d", 0, 0, 0.5], ["V", "4j", 0, 0.3335, 0.5], ["Mo", "4i", 0, 0.3314, 0], ["Mo", "4l", 0, 0.5, 0.2576], ["Mo", "8n", 0, 0.1675, 0.2601]]}}, "values": {"formation_energy_eV_per_atom": -0.103, "energy_above_hull_meV_per_atom": 41, "cohesive_energy_eV_per_atom": 5.69, "band_gap_eV": 0.0, "states_at_fermi_level_per_eV_per_atom": 0.57, "unenhanced_sommerfeld_coefficient_mJ_per_K2_per_mol_of_atoms": 1.34, "density_g_per_cm3": 10.03, "volume_Å3_per_atom": 15.19, "magnetic_order": "none", "formation_energy_with_spin_orbit_eV_per_atom": -0.103, "band_gap_with_spin_orbit_eV": 0.0, "states_at_fermi_level_with_spin_orbit_per_eV_per_atom": 0.57, "dimensions_of_bonding": 3, "is_polar": false, "nearest_neighbours_Å": {"V–Mo": 2.6, "Mo–Mo": 2.7, "Ta–Mo": 2.74}, "neighbours": {"Ta": "14 Mo (8 at 2.74 to 2.76 and 6 at 3.10 to 3.16 Å)", "V1": "8 Mo (4 at 2.61 and 4 at 3.08 Å) and 6 V (4 at 2.73 and 2 at 3.13 Å)", "V2": "8 Mo (2 at 2.60, 2 at 2.63 and 4 at 3.06 Å) and 6 V (4 at 2.73, 1 at 3.12 and 1 at 3.13 Å)", "Mo1": "11 Mo (6 at 2.70 to 2.74 and 5 at 3.17 to 3.18 Å) and 3 Ta (2 at 2.74 and 1 at 3.10 Å)", "Mo2": "4 V (2 at 2.63 and 2 at 3.08 Å), 8 Mo (4 at 2.73, 2 at 2.74 and 2 at 3.12 Å) and 2 Ta at 3.16 Å", "Mo3": "4 V (1 at 2.60, 1 at 2.61 and 2 at 3.06 Å), 9 Mo (5 at 2.72 to 2.73 and 4 at 3.12 to 3.18 Å) and 1 Ta at 2.76 Å"}, "lowest_mixture_of_other_formulas": [{"formula": "VMo2", "space_group": "I4/mmm", "share_of_atoms": 0.75, "formation_energy_eV_per_atom": -0.131, "structure_is_from": "Alexandria"}, {"formula": "TaMo2", "space_group": "I4/mmm", "share_of_atoms": 0.25, "formation_energy_eV_per_atom": -0.182, "structure_is_from": "OQMD"}], "energy_above_that_mixture_meV_per_atom": 41}, "notes_on_the_results": {"notes": ["No lower state came from starting with parallel or opposed spins."]}, "run_times": {"relaxation_and_ground_state": ["The learned potential PET-OMat, first guess at the structure, which DFT may not use (12 atoms): 7 s on 4 vCPUs (AMD EPYC).", "r²SCAN single point, 8 runs (12 atoms): from 17 s (192 k-points, light settings) to 57 s (180 k-points, spin-polarised, light settings) on 4 vCPUs (Intel Xeon), summing to 4.7 min.", "r²SCAN single point, 4 runs: from 18 s (12 atoms, 540 k-points) to 54 s (24 atoms, 96 k-points, spin-polarised, light settings) on 16 vCPUs (Intel Xeon), summing to 2.7 min.", "r²SCAN relaxation, 2 runs (12 atoms): 18 s (240 k-points, 6 steps) and 31 s (540 k-points, 5 steps) on 16 vCPUs (Intel Xeon).", "r²SCAN single point with band energies (12 atoms, 320 k-points, bands at 222 k-points): 21 s on 16 vCPUs (Intel Xeon).", "r²SCAN single point with density of states (12 atoms, 108 k-points, 864-point k-mesh for the density of states): 28 s on 16 vCPUs (Intel Xeon).", "r²SCAN+SOC single point with density of states (12 atoms, 108 k-points, 864-point k-mesh for the density of states): 49 s on 16 vCPUs (Intel Xeon).", "Together these used 1.7 vCPU-hours."]}}